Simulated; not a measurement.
{"formula": "LaAgSbO", "space_group": "P4/nmm", "property": "relaxed structure and formation energy", "method": {"name": "r²SCAN", "program": "dft", "known_error": "On compounds other than oxides and halides in our tests, it missed measured formation enthalpies by 0.06 eV per atom and volumes by 1.6% on average. Its competing phases and elements may have used any of our builds. Put on one zero, their energies agreed within 0.13 meV per atom in nine of ten, but about one magnetic run in fifty ended in another state."}, "notes": ["A learned potential took the relaxation's first steps, and DFT finished it. No distortion of lower symmetry was looked for, except any that an order of spins or orbitals brings, so the crystal may be unstable against one.", "The values with spin–orbit coupling rest on a further run, with no atom moved. All the others leave it out.", "The hull is built from a list of measured and predicted phases of these elements, in the same method. Most of those were relaxed by a learned potential and then loosely by DFT, which in a few left the potential's cell as it was.", "In our tests the cohesive energies of 22 transition metals missed by 0.4 eV per atom on average, and a compound carries its elements' errors in proportion.", "The states at the Fermi level are averaged over about 0.1 eV.", "The formation energy is relative to double hcp La, fcc Ag, rhombohedral Sb and O₂ molecules.", "Our list of phases has no other structure of this formula, so none was compared."], "structure": {"origin_choice": 2, "cell": {"a": 4.144, "c": 10.438}, "sites": [["La", "2c", 0.25, 0.25, 0.3859], ["Ag", "2a", 0.75, 0.25, 0], ["Sb", "2c", 0.25, 0.25, 0.8147], ["O", "2b", 0.75, 0.25, 0.5]], "relaxed_in": "r²SCAN", "before_relaxation": {"source": "a calculated one from the Alexandria database", "space_group": "P4/nmm", "origin_choice": 2, "cell": {"a": 4.172, "c": 10.425}, "sites": [["La", "2c", 0.25, 0.25, 0.3866], ["Ag", "2a", 0.75, 0.25, 0], ["Sb", "2c", 0.25, 0.25, 0.8132], ["O", "2b", 0.75, 0.25, 0.5]]}}, "values": {"formation_energy_eV_per_atom": -1.823, "energy_above_hull_meV_per_atom": 34, "cohesive_energy_eV_per_atom": 4.87, "band_gap_eV": 0.0, "states_at_fermi_level_per_eV_per_atom": 0.26, "unenhanced_sommerfeld_coefficient_mJ_per_K2_per_mol_of_atoms": 0.62, "density_g_per_cm3": 7.13, "volume_Å3_per_atom": 22.4, "magnetic_order": "none", "formation_energy_with_spin_orbit_eV_per_atom": -1.827, "band_gap_with_spin_orbit_eV": 0.0, "states_at_fermi_level_with_spin_orbit_per_eV_per_atom": 0.27, "dimensions_of_bonding": 3, "is_polar": false, "nearest_neighbours_Å": {"La–O": 2.39, "Ag–Sb": 2.83}, "neighbours": {"La": "4 O at 2.39 Å, 4 Sb at 3.60 Å and 4 La at 3.78 Å", "Ag": "4 Sb at 2.83 Å and 4 Ag at 2.93 Å", "Sb": "4 Ag at 2.83 Å and 4 La at 3.60 Å", "O": "4 La at 2.39 Å [OLa₄ tetrahedron, angles 104 to 120°]"}, "lowest_mixture_of_other_formulas": [{"formula": "La2SbO2", "space_group": "Cmce", "share_of_atoms": 0.625, "formation_energy_eV_per_atom": -2.971, "structure_is_from": "our own calculations"}, {"formula": "Ag", "share_of_atoms": 0.25}, {"formula": "Sb", "share_of_atoms": 0.125}], "energy_above_that_mixture_meV_per_atom": 34}, "notes_on_the_results": {"notes": ["Through its 4 O, La shares edges with 4 La, and corners with 4 La (La–O–La 120°). That count leaves out Ag and Sb.", "No lower state came from starting with parallel spins."]}, "run_times": {"relaxation_and_ground_state": ["The learned potential PET-MAD, first guess at the structure, which DFT may not use (8 atoms): 14 s on 4 vCPUs (AMD EPYC).", "r²SCAN single point, 5 runs (8 atoms): from 9 s (196 k-points, light settings) to 14 s (486 k-points) on 4 vCPUs (AMD EPYC), summing to 59 s.", "r²SCAN relaxation (8 atoms, 256 k-points, 6 steps): 20 s on 4 vCPUs (AMD EPYC).", "r²SCAN single point with band energies (8 atoms, 256 k-points, bands at 126 k-points): 17 s on 4 vCPUs (AMD EPYC).", "r²SCAN single point with density of states (8 atoms, 147 k-points, 1,176-point k-mesh for the density of states): 11 s on 4 vCPUs (AMD EPYC).", "r²SCAN+SOC single point with density of states (8 atoms, 147 k-points, 1,176-point k-mesh for the density of states): 39 s on 16 vCPUs (AMD EPYC).", "Together these used 18 vCPU-minutes."]}}